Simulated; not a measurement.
{"series": "The Ge–Ta system: Hall coefficients", "what_changes": "the structure, and the share of Ta where the formulas differ", "about": "These values are gathered from the members' own records, and the series may have further members that aren't given here. A pair of members is compared in the methods that have both. The methods disagree on it if two put it in opposite orders, each by more than any stated margin, and it's otherwise too close to tell if one is within that margin. Signs are counted likewise. A percentage is null where the mean size is within the margin. Agreement between methods doesn't show that they're right.", "quantities": [{"quantity": "the mean weak-field Hall coefficient at 295 K, for equal mean free paths, in 1e-10 m³/C", "methods_and_checks": ["Plane-wave PAW DFT, on perfect crystals at zero pressure, some of which may really be disordered, or stable only at another pressure or temperature. The main method is r²SCAN. Every method takes the main one's 0 K lattice. The transport is semiclassical, and the scattering isn't calculated: all states are assumed to have equal paths. The mean is a third of the Hall tensor's trace, and is negative for electrons. Our Hall coefficients missed their lab check, which was fixed beforehand for equal paths. In 15 nonmagnetic compounds at room temperature, two of them silicides and none an aluminide, the main method's differed from the measured ones by a median 59%, with one sign wrong, and 5 of 14 elements' signs were wrong too. For equal times the compounds' differed by 57%, with no sign wrong. With the phonons' own scattering they differed by 39%, with no sign wrong, in the 14 that gave a value. Most of the measurements are of films or were read off figures, and three doubtful ones were left out. Other studies of three of our worst misses, which we looked for only afterwards, differ from those used by up to tenfold and lie nearer to ours, so these figures may overstate our errors up to twofold."], "members": [{"member": "TaGe2 (P6_222)", "r²SCAN": 3.99, "PBEsol": 3.92, "LAK": 3.98, "HSE06": 3.98, "r²SCAN with spin–orbit coupling": 4.21}, {"member": "Ta5Ge3 (I4/mcm)", "note": "In HSE06 the program warned of a possible lower state, with a gap or unpaired spins, though true metals can get that warning too. None was searched for. The mean Hall coefficient's sign depends on the scattering: r²SCAN's for equal paths is the opposite of that for equal times, and so may be wrong.", "r²SCAN": 9.17, "PBEsol": 5.82, "LAK": 11.9, "HSE06": 14.4, "r²SCAN with spin–orbit coupling": -4.53}, {"member": "Ta3Ge (I-4)", "note": "In HSE06 the program warned of a possible lower state, with a gap or unpaired spins, though true metals can get that warning too. None was searched for.", "r²SCAN": 9.25, "PBEsol": 9.52, "LAK": 9.2, "HSE06": 15.9, "r²SCAN with spin–orbit coupling": 6.84}], "agreement": {"margin": 0.05, "all methods": {"on_each_member's_sign": {"agree": 2, "disagree": 1}, "on_each_pair's_order": {"agree": 1, "disagree": 2}}, "PBEsol against r²SCAN": {"on_each_member's_sign": {"agree": 3, "disagree": 0}, "on_each_pair's_order": {"agree": 3, "disagree": 0}, "mean_difference": -1.05, "mean_absolute_difference_as_percent_of_the_mean_size": 16.5, "mean_absolute_difference_in_changes_between_members_as_percent_of_their_mean_size": 68.8}, "LAK against r²SCAN": {"on_each_member's_sign": {"agree": 3, "disagree": 0}, "on_each_pair's_order": {"agree": 2, "disagree": 1}, "mean_difference": 0.89, "mean_absolute_difference_as_percent_of_the_mean_size": 12.4, "mean_absolute_difference_in_changes_between_members_as_percent_of_their_mean_size": 52.9}, "HSE06 against r²SCAN": {"on_each_member's_sign": {"agree": 3, "disagree": 0}, "on_each_pair's_order": {"agree": 3, "disagree": 0}, "mean_difference": 3.96, "mean_absolute_difference_as_percent_of_the_mean_size": 53.1, "mean_absolute_difference_in_changes_between_members_as_percent_of_their_mean_size": 126.6}, "r²SCAN with spin–orbit coupling against r²SCAN": {"on_each_member's_sign": {"agree": 2, "disagree": 1}, "on_each_pair's_order": {"agree": 2, "disagree": 1}, "mean_difference": -5.3, "mean_absolute_difference_as_percent_of_the_mean_size": 72.9, "mean_absolute_difference_in_changes_between_members_as_percent_of_their_mean_size": 264.6}}}, {"quantity": "the mean weak-field Hall coefficient at 295 K, for equal relaxation times, in 1e-10 m³/C", "methods_and_checks": ["Plane-wave PAW DFT, on perfect crystals at zero pressure, some of which may really be disordered, or stable only at another pressure or temperature. The main method is r²SCAN. Every method takes the main one's 0 K lattice. The transport is semiclassical, and the scattering isn't calculated: all states are assumed to have equal times. The mean is a third of the Hall tensor's trace, and is negative for electrons. Our Hall coefficients missed their lab check, which was fixed beforehand for equal paths. In 15 nonmagnetic compounds at room temperature, two of them silicides and none an aluminide, the main method's differed from the measured ones by a median 59%, with one sign wrong, and 5 of 14 elements' signs were wrong too. For equal times the compounds' differed by 57%, with no sign wrong. With the phonons' own scattering they differed by 39%, with no sign wrong, in the 14 that gave a value. Most of the measurements are of films or were read off figures, and three doubtful ones were left out. Other studies of three of our worst misses, which we looked for only afterwards, differ from those used by up to tenfold and lie nearer to ours, so these figures may overstate our errors up to twofold."], "members": [{"member": "TaGe2 (P6_222)", "r²SCAN": 0.995, "PBEsol": 1.08, "LAK": 0.892, "HSE06": 0.721, "r²SCAN with spin–orbit coupling": 0.967}, {"member": "Ta5Ge3 (I4/mcm)", "note": "In HSE06 the program warned of a possible lower state, with a gap or unpaired spins, though true metals can get that warning too. None was searched for. The mean Hall coefficient's sign depends on the scattering: r²SCAN's for equal paths is the opposite of that for equal times, and so may be wrong.", "r²SCAN": -1.77, "PBEsol": -4.26, "LAK": 1.12, "HSE06": 3.33, "r²SCAN with spin–orbit coupling": -19.7}, {"member": "Ta3Ge (I-4)", "note": "In HSE06 the program warned of a possible lower state, with a gap or unpaired spins, though true metals can get that warning too. None was searched for.", "r²SCAN": 5.26, "PBEsol": 8.87, "LAK": 4.22, "HSE06": 7.51, "r²SCAN with spin–orbit coupling": 6.26}], "agreement": {"margin": 0.05, "all methods": {"on_each_member's_sign": {"agree": 2, "disagree": 1}, "on_each_pair's_order": {"agree": 2, "disagree": 1}}, "PBEsol against r²SCAN": {"on_each_member's_sign": {"agree": 3, "disagree": 0}, "on_each_pair's_order": {"agree": 3, "disagree": 0}, "mean_difference": 0.402, "mean_absolute_difference_as_percent_of_the_mean_size": 77.1, "mean_absolute_difference_in_changes_between_members_as_percent_of_their_mean_size": 86.8}, "LAK against r²SCAN": {"on_each_member's_sign": {"agree": 2, "disagree": 1}, "on_each_pair's_order": {"agree": 2, "disagree": 1}, "mean_difference": 0.582, "mean_absolute_difference_as_percent_of_the_mean_size": 50.3, "mean_absolute_difference_in_changes_between_members_as_percent_of_their_mean_size": 55.9}, "HSE06 against r²SCAN": {"on_each_member's_sign": {"agree": 2, "disagree": 1}, "on_each_pair's_order": {"agree": 2, "disagree": 1}, "mean_difference": 2.36, "mean_absolute_difference_as_percent_of_the_mean_size": 95.0, "mean_absolute_difference_in_changes_between_members_as_percent_of_their_mean_size": 76.4}, "r²SCAN with spin–orbit coupling against r²SCAN": {"on_each_member's_sign": {"agree": 3, "disagree": 0}, "on_each_pair's_order": {"agree": 3, "disagree": 0}, "mean_difference": -5.65, "mean_absolute_difference_as_percent_of_the_mean_size": 236.2, "mean_absolute_difference_in_changes_between_members_as_percent_of_their_mean_size": 269.3}}}, {"quantity": "the transverse magnetoresistance at 295 K, in 10 T and for a path of 10 nm, in %", "methods_and_checks": ["Plane-wave PAW DFT, on perfect crystals at zero pressure, some of which may really be disordered, or stable only at another pressure or temperature. The main method is r²SCAN. Every method takes the main one's 0 K lattice. The transport is semiclassical, and the scattering isn't calculated: all states are assumed to have equal paths. It's a mean over three axes at right angles, and has no lab check."], "members": [{"member": "TaGe2 (P6_222)", "r²SCAN": 1.4, "PBEsol": 1.5, "LAK": 1.4, "HSE06": 1.4, "r²SCAN with spin–orbit coupling": 1.5}, {"member": "Ta5Ge3 (I4/mcm)", "note": "In HSE06 the program warned of a possible lower state, with a gap or unpaired spins, though true metals can get that warning too. None was searched for.", "r²SCAN": 4.8, "PBEsol": 4.2, "LAK": 5.0, "HSE06": 5.0, "r²SCAN with spin–orbit coupling": 1.8}, {"member": "Ta3Ge (I-4)", "note": "In HSE06 the program warned of a possible lower state, with a gap or unpaired spins, though true metals can get that warning too. None was searched for.", "r²SCAN": 4.7, "PBEsol": 4.6, "LAK": 4.3, "HSE06": 4.5, "r²SCAN with spin–orbit coupling": 4.0}], "agreement": {"margin": 0.01, "all methods": {"on_each_member's_sign": {"agree": 3, "disagree": 0}, "on_each_pair's_order": {"agree": 2, "disagree": 1}}, "PBEsol against r²SCAN": {"on_each_member's_sign": {"agree": 3, "disagree": 0}, "on_each_pair's_order": {"agree": 2, "disagree": 1}, "mean_difference": -0.2, "mean_absolute_difference_as_percent_of_the_mean_size": 7.3, "mean_absolute_difference_in_changes_between_members_as_percent_of_their_mean_size": 20.6}, "LAK against r²SCAN": {"on_each_member's_sign": {"agree": 3, "disagree": 0}, "on_each_pair's_order": {"agree": 3, "disagree": 0}, "mean_difference": -0.0667, "mean_absolute_difference_as_percent_of_the_mean_size": 5.5, "mean_absolute_difference_in_changes_between_members_as_percent_of_their_mean_size": 17.6}, "HSE06 against r²SCAN": {"on_each_member's_sign": {"agree": 3, "disagree": 0}, "on_each_pair's_order": {"agree": 3, "disagree": 0}, "mean_difference": 0.0, "mean_absolute_difference_as_percent_of_the_mean_size": 3.7, "mean_absolute_difference_in_changes_between_members_as_percent_of_their_mean_size": 11.8}, "r²SCAN with spin–orbit coupling against r²SCAN": {"on_each_member's_sign": {"agree": 3, "disagree": 0}, "on_each_pair's_order": {"agree": 2, "disagree": 1}, "mean_difference": -1.2, "mean_absolute_difference_as_percent_of_the_mean_size": 34.9, "mean_absolute_difference_in_changes_between_members_as_percent_of_their_mean_size": 91.2}}}]}